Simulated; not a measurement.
{"formula": "Tl4HgF4", "space_group": "I4/m", "property": "spin–orbit splittings at the band edges", "method": {"name": "r²SCAN with spin–orbit coupling", "program": "dft", "known_error": "In our tests on 11 semiconductors with no atom heavier than tellurium, r²SCAN's split-off energies were typically 5% under the measured ones (in Carrier and Wei, arXiv:cond-mat/0403409), while its gaps are usually too narrow, and its spin splittings have had only one test against measurement (Sakano et al., arXiv:1205.3005)."}, "notes": ["The bands, and so the gap, were made self-consistent with spin–orbit coupling, with no atom moved.", "The crystal has an inversion, which with time reversal keeps every level twofold, so no band's spins are split.", "Coordinates of k are in the reciprocal axes of the conventional cell.", "The remaining notes are on the crystal's structure and ground state.", "Without spin–orbit coupling, the gap in r²SCAN+rVV10 of a halide of Tl or Pb is typically about 10% too narrow.", "With spin–orbit coupling a gap in r²SCAN+rVV10 is usually too narrow, so it needn't be nearer the real one than the gap without."], "caution": "The crystal's structure or ground state is in some doubt; see the notes after the results.", "values": {"r²SCAN_gap_without_the_coupling_eV": 2.24, "r²SCAN_gap_with_the_coupling_eV": 2.11, "valence_top_at": "zone-boundary point k = (0.5, 0.5, 0)", "conduction_bottom_at": "zone-boundary point k = (0.5, 0, 0.5)", "valence_spin_splitting_meV": 0, "valence_spin_splitting_coefficient_α_eV_Å": 0, "conduction_spin_splitting_meV": 0, "conduction_spin_splitting_coefficient_α_eV_Å": 0}, "structure": {"cell": {"a": 8.8, "c": 5.115}, "sites": [["Tl", "8h", 0.2124, 0.4043, 0], ["Hg", "2a", 0, 0, 0], ["F", "8h", 0.0641, 0.6459, 0]], "relaxed_in": "r²SCAN+rVV10", "starting_structure": "a calculated one from the Alexandria database"}, "ground_state": {"method": "r²SCAN+rVV10", "program": "dft", "energy_above_hull_meV_per_atom": 51, "magnetic_order": "none"}, "notes_on_the_results": {"notes": ["Without the coupling, neither edge is a threefold level that lies clear of the other bands, so no split-off energy is given.", "The remaining notes are on the crystal's structure and ground state.", "The crystal's relaxation moved far from the starting structure.", "The crystal's strongest bonds, judged by their lengths, formed chains before its relaxation, and now form a three-dimensional network."]}, "run_times": {"this_property": ["r²SCAN single point, 2 runs (9 atoms): 5 s (45 k-points) and 7 s (180 k-points) on 4 vCPUs (Intel Xeon).", "r²SCAN single point with band energies, 2 runs (9 atoms, 45 k-points): 7 s (bands at 14 k-points) and 12 s (bands at 44 k-points) on 4 vCPUs (Intel Xeon).", "r²SCAN+SOC single point with band energies (9 atoms, 45 k-points, with a search for the band edges over many further k-points): 22 s on 16 vCPUs (Intel Xeon).", "Together these used 7.9 vCPU-minutes."]}}